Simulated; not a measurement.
{"formula": "Ca2MnInO5", "space_group": "P2_1", "property": "lattice thermal conductivity", "of": {"temperature_K": 300}, "method": {"name": "the phonons' Boltzmann equation with three-phonon, four-phonon and isotope scattering but none by spins, and wave-like tunnelling between branches, on forces from r²SCAN+U", "program": "The DFT code, phono3py 4.13 and FourPhonon 1.3, with our own scripts for the force constants", "known_error": "In our test of r²SCAN near 300 K on 44 crystals that are bonded in three dimensions, it lay typically 13% above single crystals' measured values and 50% above polycrystals', and one in ten was off by a factor of 2. None of those was a metal or a magnet, or held hydrogen."}, "notes": ["The crystal is taken as perfectly ordered, and any mixing of its elements on one kind of site, as in a solid solution, would usually lower the conductivity, and greatly if their masses differ widely.", "The conductivity is a mean over directions, for the perfect lattice as it is at 0 K, whether or not that survives to this temperature.", "The force constants were fitted to the forces in 70 randomly displaced supercells, with Born charges found by perturbation theory with PBEsol+U, on the crystal as relaxed in that, with a U of 3.9 eV on Mn.", "The forces are those of the antiferromagnetic state that was calculated, at 0 K. Heat that the spins carry is left out, and so is their scattering of phonons. That scattering would lower the lattice's part, above all where the spins are disordered. In our test at 300 K, MnF₂, MnO and MnTe, and NiO and Fe₂O₃ with a U, came out at 0.7 to 1.4 times their measured conductivities, but Cr₂O₃ at 3.4 times.", "The strongest bonds set the cubic forces' share, which says little of a loosely held atom.", "The carriers' medians are weighted by the heat that each mode carries, and that of the free path needn't be the product of the other two. These medians follow whichever modes still carry the heat, so more scattering can raise them.", "The carriers' speed along a direction is only its part that way, and the figures that name no direction are of the mean.", "Branches are counted from the lowest at each wavevector.", "The phonons' mesh has 455 wavevectors, and a listed mode's share of the heat is that of all its equivalent wavevectors together. The modes nearest Γ also stand for the longer waves that the mesh misses, so their shares, and those of the lowest frequencies, depend on the mesh.", "Tunnelling between branches is in the conductivity, and is left out of the shares of the heat and of the medians.", "An element's sites are numbered in the order in which the structure lists them.", "The heat capacity and the diffusivity too are the vibrations' alone.", "Wavevectors q are in the reciprocal axes of the conventional cell.", "The remaining notes are on the crystal's structure and ground state.", "In our tests on oxides, the gap in r²SCAN with a U missed measured ones by 0.5 eV on average, and was about as often too wide as too narrow.", "r²SCAN+U can choose the wrong magnetic order, or give one to a crystal that really has none."], "structure": {"cell": {"a": 3.274, "b": 10.751, "c": 6.612, "beta": 103.91}, "sites": [["Ca", "2a", 0.0482, 0, 0.1735], ["Ca", "2a", 0.1577, 0.6221, 0.2963], ["Mn", "2a", 0.4354, 0.7708, 0.9412], ["In", "2a", 0.2451, 0.3524, 0.4401], ["O", "2a", 0.0695, 0.3754, 0.1117], ["O", "2a", 0.2495, 0.9903, 0.5314], ["O", "2a", 0.2901, 0.7238, 0.6418], ["O", "2a", 0.4261, 0.3167, 0.7672], ["O", "2a", 0.4506, 0.1033, 0.9795]], "relaxed_in": "r²SCAN+U (U = 1.7 eV on Mn)", "starting_structure": "a calculated one from the Alexandria database"}, "values": {"conductivity_W_per_m_K": 2.5, "conductivity_by_axis_W_per_m_K": {"a": 3.9, "b": 1.6, "c": 2.3}, "principal_conductivities_W_per_m_K": [1.6, 2.2, 3.9], "isotopically_pure_conductivity_W_per_m_K": 2.5, "conductivity_in_100_nm_grains_W_per_m_K": 2.2, "conductivity_by_axis_within_one_100_nm_grain_W_per_m_K": {"a": 3.5, "b": 1.3, "c": 2.0}, "frequency_below_which_heat_is_carried_in_100_nm_grains_cm-1": {"50%": 90, "90%": 315}, "percent_of_heat_by_the_lowest_three_branches_in_100_nm_grains": 39, "lattice_thermal_diffusivity_mm2_per_s": 0.95, "isochoric_heat_capacity_MJ_per_m3_K": 2.68, "heat_carriers": {"median_free_path_nm": 5.7, "median_speed_km_per_s": 2.7, "median_lifetime_ps": 2.1, "percent_of_heat_capacity_that_carries_half_the_heat": 1.7}, "heat_carriers_along_the_best_direction": {"median_speed_km_per_s": 2.2, "median_lifetime_ps": 1.6, "percent_of_heat_capacity_that_carries_half_the_heat": 2.5}, "heat_carriers_along_the_worst_direction": {"median_speed_km_per_s": 1.9, "median_lifetime_ps": 3.9, "percent_of_heat_capacity_that_carries_half_the_heat": 0.33}, "frequency_below_which_heat_is_carried_cm-1": {"50%": 75, "90%": 286}, "percent_of_heat_by_frequency_cm-1": {"0 to 50": 25, "50 to 100": 36, "100 to 150": 15, "150 to 200": 9, "200 to 250": 3, "250 to 300": 3, "300 to 350": 2, "350 to 400": 2, "over 400": 5}, "percent_of_heat_by_branch": {"1": 13, "2": 18, "3": 13, "4": 14, "5": 5, "6": 3, "7 to 54": 34}, "modes_that_carry_the_most_heat": [{"branch": 4, "at": "q = (0, 0, 1/7)", "equivalent_wavevectors": 2, "frequency_cm-1": 58, "speed_km_per_s": 7.4, "lifetime_ps": 8.9, "percent_of_heat": 3.8}, {"branch": 3, "at": "q = (1/13, 0, 0)", "equivalent_wavevectors": 2, "frequency_cm-1": 52, "speed_km_per_s": 6.0, "lifetime_ps": 10, "percent_of_heat": 3.1}, {"branch": 3, "at": "q = (0, 1/5, 0)", "equivalent_wavevectors": 2, "frequency_cm-1": 29, "speed_km_per_s": 4.6, "lifetime_ps": 20, "percent_of_heat": 2.6}, {"branch": 4, "at": "q = (0, 1/5, 1/7)", "equivalent_wavevectors": 4, "frequency_cm-1": 66, "speed_km_per_s": 6.5, "lifetime_ps": 4.8, "percent_of_heat": 2.6}, {"branch": 2, "at": "q = (1/13, 1/5, 0)", "equivalent_wavevectors": 4, "frequency_cm-1": 36, "speed_km_per_s": 3.5, "lifetime_ps": 13, "percent_of_heat": 2.3}, {"branch": 2, "at": "q = (0, 1/5, 0)", "equivalent_wavevectors": 2, "frequency_cm-1": 21, "speed_km_per_s": 3.3, "lifetime_ps": 28, "percent_of_heat": 2.0}, {"branch": 1, "at": "q = (1/13, 1/5, 0)", "equivalent_wavevectors": 4, "frequency_cm-1": 28, "speed_km_per_s": 3.2, "lifetime_ps": 12, "percent_of_heat": 1.8}, {"branch": 2, "at": "q = (1/13, 1/5, −1/7)", "equivalent_wavevectors": 4, "frequency_cm-1": 44, "speed_km_per_s": 3.6, "lifetime_ps": 8.8, "percent_of_heat": 1.5}], "heat_capacity_weighted_anharmonic_linewidth_percent_of_frequency": 3.9, "cubic_forces_at_classical_thermal_displacements_percent_of_harmonic": 17, "four_phonon_percent_of_heat_carrying_phonons_scattering": 14, "tunnelling_percent_of_conductivity": 20}, "ground_state": {"method": "r²SCAN+U", "program": "dft", "energy_above_hull_meV_per_atom": 81, "magnetic_order": "antiferromagnetic"}, "notes_on_the_results": {"notes": ["The direction of the lowest principal value lies along b.", "The conductivity would be 15% higher without four-phonon scattering, and 4% lower in the relaxation-time approximation.", "Our own correction for the longest sound waves, which phono3py's mesh samples poorly, gives 10% of the conductivity.", "The grains' walls are taken to scatter every phonon. The conductivity in grains includes 0.52 W/(m K) of tunnelling, which was calculated again with the walls' scattering added to the modes' widths. The values by axis within one grain include tunnelling.", "Tunnelling isn't calculated again for the mean values without four-phonon scattering and with one isotope of each element, but is held at 0.52 W/(m K).", "By the fitted force constants, the lowest optical mode at Γ is 36 cm⁻¹, moving the atoms mostly along a, with 32% of its kinetic energy on In, 27% on O, 22% on Ca (18% on Ca1) and 19% on Mn; and the lowest mode of the waves that double the cell, at q = (0, 1/2, 0), is 29 cm⁻¹, moving the atoms mostly along a, with 35% of its kinetic energy on In, 25% on O, 21% on Ca (14% on Ca1) and 19% on Mn. Under 40 cm⁻¹ the fit can be off by tens of cm⁻¹, and can hide a weak instability. A mode can be low because its atoms are heavy, so these shares needn't show which atom is held most loosely.", "A separate calculation of its harmonic spectrum, by frozen waves, found no imaginary mode at its own wavevectors.", "The remaining notes are on the crystal's structure and ground state.", "The crystal's relaxation began in space group Cmc2_1 with 18 atoms in the primitive cell, and didn't keep that symmetry."]}, "run_times": {"this_property": ["Drawing of randomly displaced supercells: 5 s on 4 vCPUs (AMD EPYC).", "r²SCAN+U single point, 74 runs (spin-polarised): from 31 s (108 atoms, 6 k-points) to 12 min (180 atoms, 12 k-points) on 16 vCPUs, summing to 3.4 h.", "PBEsol+U single point, 2 runs (36 atoms, 24 k-points, spin-polarised): 44 to 66 s each on 4 vCPUs (Intel Xeon).", "PBEsol+U single point (36 atoms, 96 k-points, spin-polarised): 41 s on 16 vCPUs (Intel Xeon).", "PBEsol+U search for the lowest filling of the orbitals (36 atoms, 8 k-points, spin-polarised, light settings): 51 s on 4 vCPUs (Intel Xeon).", "PBEsol+U relaxation (36 atoms, 24 k-points, spin-polarised, 7 steps): 50 s on 16 vCPUs (Intel Xeon).", "PBEsol+U single point with band energies, 2 runs (36 atoms, 96 k-points, spin-polarised): 33 s (bands at 6 k-points) and 2.8 min (bands at 78 k-points) on 16 vCPUs.", "PBEsol+U DFPT permittivity and Born charges with their ground state (36 atoms, 32 k-points, further k-points of its own for the field's response, spin-polarised): 2.5 min on 16 vCPUs (Intel Xeon).", "phono3py and FourPhonon, phonon Boltzmann transport with three-phonon scattering and randomly sampled four-phonon processes, after a fit of force constants to given forces (18 atoms, 455 three-phonon q-points): 8.9 min on 16 vCPUs (AMD EPYC).", "Together these used 58 vCPU-hours."]}}